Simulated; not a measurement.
{"formula": "C15H12Au2Cl6N4", "space_group": "P-1", "property": "relaxed structure and formation energy", "method": {"name": "r²SCAN+rVV10", "program": "dft", "known_error": "On molecular and organic crystals with hydrogen in our tests, none with a Hubbard U, it put 14 formation energies 0.1 eV per atom below their measured enthalpies, and made volumes 5% too small, on average. Its competing phases and elements may have used any of our builds. Put on one zero, their energies agreed within 0.13 meV per atom in nine of ten, but about one magnetic run in fifty ended in another state."}, "notes": ["The values with spin–orbit coupling rest on a further run, with no atom moved. All the others leave it out.", "The hull is built from a list of measured and predicted phases of these elements, in the same method. Most of those were relaxed by a learned potential and then loosely by DFT, which in a few left the potential's cell as it was.", "In our tests the cohesive energies of 22 transition metals missed by 0.4 eV per atom on average, and a compound carries its elements' errors in proportion.", "The formation energy leaves out zero-point energy, which matters with so much hydrogen.", "The cohesive energy is relative to free atoms, and not to free molecules.", "An organic compound can lie far above the hull and still keep, since its bonds change only over high barriers.", "The groups are judged by their atoms' distances, and leave out bonds to metals.", "A label such as Au1 counts that element's sites, in the structure's order.", "The formation energy is relative to fcc Au, graphite, N₂ molecules, H₂ molecules and Cl₂ molecules.", "Our list of phases has no other structure of this formula, so none was compared."], "caution": "Some of these results are doubtful; see the notes after them.", "structure": {"cell": {"a": 10.396, "b": 10.468, "c": 10.703, "alpha": 67.45, "beta": 71.51, "gamma": 78.13}, "sites": [["Au", "2i", 0.0173, 0.1399, 0.0768], ["Au", "2i", 0.3119, 0.3618, 0.1022], ["C", "2i", 0.0095, 0.672, 0.5414], ["C", "2i", 0.0325, 0.4849, 0.2396], ["C", "2i", 0.0622, 0.5443, 0.6272], ["C", "2i", 0.0757, 0.7366, 0.401], ["C", "2i", 0.1861, 0.4774, 0.5702], ["C", "2i", 0.195, 0.6667, 0.3473], ["C", "2i", 0.198, 0.1605, 0.4048], ["C", "2i", 0.2501, 0.5395, 0.4306], ["C", "2i", 0.3712, 0.0787, 0.6287], ["C", "2i", 0.3869, 0.7784, 0.5059], ["C", "2i", 0.4019, 0.1611, 0.4871], ["C", "2i", 0.419, 0.8561, 0.365], ["C", "2i", 0.4622, 0.0731, 0.7011], ["C", "2i", 0.4783, 0.7693, 0.5822], ["C", "2i", 0.4832, 0.7009, 0.7228], ["N", "2i", 0.1098, 0.2879, 0.3775], ["N", "2i", 0.1319, 0.3824, 0.2452], ["N", "2i", 0.3328, 0.1891, 0.3891], ["N", "2i", 0.4034, 0.273, 0.2632], ["H", "2i", 0.0355, 0.5728, 0.1443], ["H", "2i", 0.0362, 0.8351, 0.3363], ["H", "2i", 0.1582, 0.0926, 0.5119], ["H", "2i", 0.2012, 0.109, 0.332], ["H", "2i", 0.2292, 0.3813, 0.6353], ["H", "2i", 0.2477, 0.7124, 0.2377], ["H", "2i", 0.2817, 0.0221, 0.6801], ["H", "2i", 0.2954, 0.725, 0.5567], ["H", "2i", 0.3468, 0.4922, 0.3835], ["H", "2i", 0.3518, 0.864, 0.3026], ["H", "2i", 0.4125, 0.6364, 0.811], ["H", "2i", 0.4404, 0.0134, 0.8124], ["Cl", "2i", 0.0701, 0.8776, 0.6913], ["Cl", "2i", 0.1029, 0.1671, 0.8447], ["Cl", "2i", 0.1968, 0.791, 0.9574], ["Cl", "2i", 0.2075, 0.4597, 0.9259], ["Cl", "2i", 0.2341, 0.0652, 0.1084], ["Cl", "2i", 0.4853, 0.6587, 0.0543]], "relaxed_in": "r²SCAN+rVV10", "before_relaxation": {"source": "a measured one from the Crystallography Open Database", "space_group": "P-1", "cell": {"a": 10.542, "b": 10.645, "c": 10.652, "alpha": 67.97, "beta": 71.49, "gamma": 78.28}, "sites": [["Au", "2i", 0.019, 0.1378, 0.081], ["Au", "2i", 0.3141, 0.3612, 0.1019], ["C", "2i", 0.0087, 0.6694, 0.5447], ["C", "2i", 0.0362, 0.4802, 0.2365], ["C", "2i", 0.0589, 0.5463, 0.6318], ["C", "2i", 0.0758, 0.7312, 0.4037], ["C", "2i", 0.1832, 0.4805, 0.5764], ["C", "2i", 0.1948, 0.6621, 0.3537], ["C", "2i", 0.1979, 0.1651, 0.4058], ["C", "2i", 0.2476, 0.539, 0.4388], ["C", "2i", 0.3713, 0.0828, 0.6291], ["C", "2i", 0.387, 0.7836, 0.5065], ["C", "2i", 0.4011, 0.1636, 0.4874], ["C", "2i", 0.4178, 0.8596, 0.3673], ["C", "2i", 0.4629, 0.0741, 0.6991], ["C", "2i", 0.4798, 0.7709, 0.5825], ["C", "2i", 0.4851, 0.7029, 0.7218], ["N", "2i", 0.1115, 0.2904, 0.3768], ["N", "2i", 0.1352, 0.3811, 0.2426], ["N", "2i", 0.3313, 0.1943, 0.3906], ["N", "2i", 0.4018, 0.2752, 0.2631], ["H", "2i", 0.0303, 0.5573, 0.1557], ["H", "2i", 0.0415, 0.8152, 0.3464], ["H", "2i", 0.161, 0.1042, 0.5026], ["H", "2i", 0.2023, 0.1181, 0.3398], ["H", "2i", 0.2204, 0.3982, 0.6334], ["H", "2i", 0.2432, 0.6989, 0.2581], ["H", "2i", 0.2921, 0.0367, 0.674], ["H", "2i", 0.3059, 0.7407, 0.5509], ["H", "2i", 0.3304, 0.4956, 0.3992], ["H", "2i", 0.3577, 0.8683, 0.3137], ["H", "2i", 0.4183, 0.6494, 0.7942], ["H", "2i", 0.4458, 0.0215, 0.7961], ["Cl", "2i", 0.0629, 0.8876, 0.6859], ["Cl", "2i", 0.0983, 0.1705, 0.8483], ["Cl", "2i", 0.1916, 0.7942, 0.9486], ["Cl", "2i", 0.2161, 0.4583, 0.9244], ["Cl", "2i", 0.2322, 0.0674, 0.107], ["Cl", "2i", 0.4853, 0.6583, 0.052]]}}, "values": {"formation_energy_eV_per_atom": -0.089, "energy_above_hull_meV_per_atom": 289, "cohesive_energy_eV_per_atom": 4.66, "band_gap_eV": 1.41, "gap_is_direct": true, "least_direct_gap_eV": 1.41, "density_g_per_cm3": 2.8, "volume_Å3_per_atom": 13.02, "magnetic_order": "none", "formation_energy_with_spin_orbit_eV_per_atom": -0.093, "band_gap_with_spin_orbit_eV": 1.46, "least_direct_gap_with_spin_orbit_eV": 1.46, "covalent_groups_of_non_metals_per_formula_unit": {"C15H12N4": 1}, "dimensions_of_bonding": 0, "is_polar": false, "nearest_neighbours_Å": {"C–H": 1.08, "C–N": 1.33, "N–N": 1.36, "C–C": 1.38, "Au–N": 2.04, "Au–Cl": 2.27}, "neighbours": {"Au1": "4 Cl at 2.28 to 2.31 Å [AuCl₄ square]", "Au2": "2 N at 2.04 and 2.05 Å (89° apart) and 2 Cl at 2.27 Å [AuN₂Cl₂ square]", "C1 and C11": "1 N at 1.36 Å and 2 C at 1.39 to 1.42 Å", "C2 and C15": "1 H at 1.08 Å, 1 N at 1.33 Å and 1 C at 1.41 Å (N–C–C 109°)", "C3 and C14": "3 C at 1.40 to 1.42 Å", "C4, C5, C6, C8, C9, C10, C12 and C13": "1 H at 1.08 to 1.09 Å and 2 C at 1.38 to 1.41 Å (C–C–C 116 to 122°)", "C7": "2 H at 1.09 Å (109° apart) and 2 N at 1.44 Å (N–C–N 110°)", "N1 and N3": "1 N at 1.36 Å and 2 C at 1.36 to 1.44 Å", "N2 and N4": "1 C at 1.33 Å, 1 N at 1.36 Å (C–N–N 109 to 110°) and 1 Au at 2.04 to 2.05 Å", "H1, H2, H3, H4, H5, H6, H7, H8, H9, H10, H11 and H12": "1 C at 1.08 to 1.09 Å", "Cl1, Cl2, Cl3, Cl4, Cl5 and Cl6": "1 Au at 2.27 to 2.31 Å"}, "shortest_distances_of_other_pairs_Å": {"Au–Au": 3.99}, "lowest_mixture_of_other_formulas": [{"formula": "C", "share_of_atoms": 0.385}, {"formula": "NH4AuCl3", "space_group": "P-1", "share_of_atoms": 0.346, "formation_energy_eV_per_atom": -0.619, "structure_is_from": "Alexandria"}, {"formula": "NH4Cl", "space_group": "P-43m", "share_of_atoms": 0.231, "formation_energy_eV_per_atom": -0.706, "structure_is_from": "the Materials Project"}, {"formula": "N2", "space_group": "P4_2/mnm", "share_of_atoms": 0.026, "formation_energy_eV_per_atom": -0.047, "structure_is_from": "the Materials Project"}, {"formula": "Au", "share_of_atoms": 0.013}], "energy_above_that_mixture_meV_per_atom": 289}, "measured": ["Measured at 173 K: a = 10.542 Å, b = 10.645 Å, c = 10.652 Å, α = 67.97°, β = 71.49° and γ = 78.28° (Pettinari et al., CrystEngComm, 2013; COD 7209834). The relaxed volume is 2.9% smaller. In the measured cell, the relaxed fractional coordinates put every atom but H within 0.13 Å of its measured place, and every H within 0.21 Å. A measured place of H is often rough, above all where it was found with X-rays, which hardly see H and put it too near the atom that it is bonded to."], "notes_on_the_results": {"notes": ["DFT reaches this structure both by itself and after a learned potential has taken the relaxation's first steps. No distortion of lower symmetry was looked for, except any that an order of spins or orbitals brings, so the crystal may be unstable against one.", "The strongest bonds, judged by their lengths, form separate AuC₁₅N₄H₁₂Cl₂ and AuCl₄ groups, and the shortest contact between those is H–Cl at 2.45 Å. Between atoms other than H it is N–Cl at 3.20 Å.", "No moments survive from a start with parallel spins.", "The band gap is direct, at the zone-boundary point k = (0.5, 0.5, 0.5). Here k is in the reciprocal axes of the conventional cell.", "In our tests on crystals of molecules, so narrow a gap in r²SCAN+rVV10 was typically 25 to 40% narrower than HSE06's."]}, "run_times": {"relaxation_and_ground_state": ["The learned potential PET-MAD, first guess at the structure, which DFT may not use (78 atoms): 53 s on 4 vCPUs (Intel Xeon).", "r²SCAN+rVV10 single point, 3 runs (78 atoms): from 20 s (8 k-points) to 36 s (12 k-points, spin-polarised) on 16 vCPUs (Intel Xeon), summing to 86 s.", "r²SCAN+rVV10 relaxation, 3 runs (78 atoms): from 38 s (12 k-points, 11 steps) to 2.1 min (48 k-points, 2 steps) on 16 vCPUs, summing to 3.5 min.", "r²SCAN+rVV10 single point with band energies, 2 runs (78 atoms, 12 k-points): 24 s (bands at 7 k-points) and 49 s (bands at 36 k-points) on 16 vCPUs (Intel Xeon).", "r²SCAN+rVV10+SOC single point with band energies (78 atoms, 8 k-points, bands at 10 k-points): 62 s on 16 vCPUs (Intel Xeon).", "Together these used 2.0 vCPU-hours."]}}